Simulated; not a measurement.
{"formula": "KAl2(PO4)2F·4H2O", "space_group": "Pba2", "property": "spontaneous polarisation and its reversal", "method": {"name": "r²SCAN+rVV10, by the Berry phase along a path from a relaxed non-polar structure, at 0 K", "program": "The DFT code, with our own scripts for that structure, the path, the branch and the barrier", "known_error": "No measurement tests this route's polarisation, but those of 22 ferroelectric phases were typically 28% from the measured ones in our tests."}, "notes": ["The polarisation by this route is the change from the reference, a non-polar structure halfway to the reversed crystal, on the one branch that the Berry phase follows over 8 points of a path from there to the crystal, which are interpolated and not relaxed. It is the charge that this route carries, and one that moves other atoms, or turns whole molecules, can give another size or the opposite sign.", "Protons move on this route. One that turns whole molecules or groups right over isn't tried, and may be far easier, with a polarisation of another size or the opposite sign.", "The reference was relaxed with its symmetry held, and is given with its own axes, origin and order of sites.", "The ideal field comes from the path's steepest slope of the energy against the polarisation, with the whole crystal turning over at once. Real crystals switch at far lower fields, by moving the walls between domains, if they don't break down first.", "Of two far references that were found, DFT was given only the one that a learned potential, PET-OMat, chose after relaxing each itself. No value here is the potential's.", "References were sought only in the crystal's primitive cell. An antipolar order that needs a larger cell wasn't tried, and could lie far lower, even below the crystal.", "The remaining notes are on the crystal's structure and ground state.", "The gap in r²SCAN+rVV10 is typically 20 to 30% too narrow, by our tests."], "caution": "Some of these results are doubtful; see the notes after them.", "values": {"spontaneous_polarisation_μC_per_cm2": null, "switching_barrier_upper_bound_meV_per_atom": 567, "polar_well_depth_upper_bound_meV_per_atom": 147, "ideal_switching_field_upper_bound_MV_per_cm": 410, "polarisation_by_this_route_μC_per_cm2": 82.1, "its_components_along_the_axes_μC_per_cm2": {"c": 82.1}, "quanta_between_branches_μC_per_cm2": {"c": 17.8}, "shifts_along_the_polarisation_Å": {"K": 1.76, "Al": 2.0, "H1": 1.56, "H2": 1.57, "H3": 1.06, "H4": 0.71, "P": 0.62, "O1": 1.41, "O2": 1.55, "O3": 0.07, "O4": 0.31, "O5": 0.67, "O6": -0.24, "F": 0.0}, "reference_band_gap_eV": 5.21, "reference_energy_above_the_crystal_meV_per_atom": 147, "reference_structure": {"space_group": "P-4b2", "cell": {"a": 9.773, "c": 5.451}, "sites": [["K", "2a", 0, 0, 0], ["Al", "4g", 0.1552, 0.6552, 0], ["H", "8i", 0.0265, 0.6465, 0.3988], ["H", "8i", 0.1335, 0.7663, 0.4332], ["P", "4g", 0.3399, 0.8399, 0], ["O", "8i", 0.0197, 0.329, 0.8755], ["O", "8i", 0.0731, 0.7252, 0.3135], ["O", "8i", 0.1811, 0.2125, 0.1666], ["F", "2d", 0, 0.5, 0.5]]}}, "structure": {"cell": {"a": 9.249, "b": 9.712, "c": 5.474}, "sites": [["K", "2a", 0, 0, 0.0011], ["Al", "4c", 0.1431, 0.3906, 0.0464], ["H", "4c", 0.0178, 0.729, 0.3637], ["H", "4c", 0.1468, 0.227, 0.4006], ["H", "4c", 0.2156, 0.8845, 0.4404], ["H", "4c", 0.2252, 0.5392, 0.4109], ["P", "4c", 0.1452, 0.6764, 0.7939], ["O", "4c", 0.0204, 0.324, 0.8133], ["O", "4c", 0.0725, 0.248, 0.2761], ["O", "4c", 0.1846, 0.7091, 0.5266], ["O", "4c", 0.2105, 0.536, 0.8614], ["O", "4c", 0.2021, 0.7864, 0.9693], ["O", "4c", 0.2369, 0.9585, 0.3227], ["F", "2b", 0, 0.5, 0.1803]], "relaxed_in": "r²SCAN+rVV10", "starting_structure": "a measured one from the Crystallography Open Database"}, "ground_state": {"method": "r²SCAN+rVV10", "program": "dft", "energy_above_hull_meV_per_atom": 0, "magnetic_order": "none"}, "notes_on_the_results": {"notes": ["The polarisation is given as this route's and not as the crystal's, since a path with a barrier of over 300 meV per atom doesn't show that a field could reverse the crystal.", "The shifts of the crystal's sites run from the reference to the crystal, and are measured from the mean of the F atoms. The largest shift in any direction is 2.06 Å, of Al.", "The path has a hump, 43% of the way from the crystal to the reference. It may be far smaller or absent on a better path, and another route could be easier. Without the hump, the barrier would be the reference's own height.", "The path has a gap at every point that was calculated.", "The search went on to far references, which take a large shear, or a shift of over 1.2 Å for some atom or 0.56 Å as a root mean square. Their paths' values are printed only for comparison, since a real crystal may well not switch by so long a route.", "A far one, in space group P-4b2, lies 401 meV per atom above the crystal. Its unrelaxed path's barrier is 1085 meV per atom, and it carries 150 μC/cm²."]}, "run_times": {"this_property": ["r²SCAN+rVV10 relaxation, 11 runs (52 atoms): from 12 s (32 k-points, 2 steps) to 85 s (24 k-points, 22 steps) on 16 vCPUs, summing to 7.5 min.", "r²SCAN+rVV10 single point (52 atoms, 90 k-points): 13 s on 16 vCPUs (Intel Xeon).", "r²SCAN+rVV10 single point with band energies, 4 runs (52 atoms): from 6 s (24 k-points, bands at 3 k-points) to 40 s (16 k-points, bands at 37 k-points) on 16 vCPUs, summing to 1.7 min.", "r²SCAN+rVV10 single point with Berry-phase polarisation, 29 runs (52 atoms, 45 k-points): 6 to 30 s each on 16 vCPUs, summing to 6.7 min.", "The learned potential PET-OMat, screening of polarisation-switching paths (52 atoms, 2 paths): 42 s on 4 vCPUs (Intel Xeon).", "Together these used 4.3 vCPU-hours."]}}